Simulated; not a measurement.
{"formula": "CsTlPdCl4", "space_group": "Pmmm", "property": "relaxed structure and formation energy", "method": {"name": "r²SCAN+rVV10", "program": "our DFT code"}, "notes": ["A learned potential took the relaxation's first steps, and DFT finished it. No distortion of lower symmetry was looked for, except any that an order of spins or orbitals brings, so the crystal may be unstable against one.", "The values with spin–orbit coupling rest on a further run, with no atom moved. All the others leave it out. In our tests on six compounds, our DFT code and VASP differed by 0.01 eV per atom on average in the coupling's effect on the formation energy.", "The hull is built from a list of measured and predicted phases of these elements, in the same method. Most of those were relaxed by a learned potential and then loosely by DFT, which in a few left the potential's cell as it was.", "In our tests the cohesive energies of 22 transition metals missed by 0.4 eV per atom on average, and a compound carries its elements' errors in proportion.", "Without spin–orbit coupling, which lowers free atoms of Tl, Pb, Bi and Po, the cohesive energy is too high.", "Our list of phases has no other structure of this formula, so none was compared.", "In our tests on compounds of Rh, Ir, Pd, Pt or Au with oxygen or a halogen, the gap in r²SCAN+rVV10 was typically 30 to 50% narrower than HSE06's, which may itself be too wide."], "values": {"formation_energy_eV_per_atom": -1.349, "energy_above_hull_meV_per_atom": 26, "cohesive_energy_eV_per_atom": 3.18, "band_gap_eV": 1.65, "gap_is_direct": false, "least_direct_gap_eV": 1.78, "density_g_per_cm3": 4.24, "volume_Å3_per_atom": 32.78, "magnetic_order": "none", "formation_energy_with_spin_orbit_eV_per_atom": -1.323, "band_gap_with_spin_orbit_eV": 1.61, "least_direct_gap_with_spin_orbit_eV": 1.75, "dimensions_of_bonding": 3, "is_polar": false, "nearest_neighbours_Å": {"Pd–Cl": 2.32, "Tl–Cl": 3.28, "Cs–Cl": 3.47}, "neighbours": {"Cs": "8 Cl at 3.47 Å [distorted CsCl₈ cube]", "Tl": "8 Cl at 3.28 Å [distorted TlCl₈ cube]", "Pd": "4 Cl at 2.32 Å [PdCl₄ square]", "Cl": "1 Pd at 2.32 Å, 2 Tl at 3.28 Å and 2 Cs at 3.47 Å"}, "lowest_mixture_of_other_formulas": [{"formula": "CsPdCl3", "space_group": "Pm-3m", "share_of_atoms": 0.714, "formation_energy_eV_per_atom": -1.44, "structure_is_from": "the Materials Project"}, {"formula": "TlCl", "space_group": "Pm-3m", "share_of_atoms": 0.286, "formation_energy_eV_per_atom": -1.214, "structure_is_from": "the Materials Project"}], "energy_above_that_mixture_meV_per_atom": 26}, "structure": {"cell": {"a": 4.326, "b": 7.014, "c": 7.562}, "sites": [["Cs", "1a", 0, 0, 0], ["Tl", "1g", 0, 0.5, 0.5], ["Pd", "1d", 0.5, 0, 0.5], ["Cl", "4v", 0.5, 0.2353, 0.285]], "relaxed_in": "r²SCAN+rVV10", "before_relaxation": {"source": "a calculated one from the Open Quantum Materials Database", "space_group": "Pmmm", "cell": {"a": 4.446, "b": 7.128, "c": 7.535}, "sites": [["Cs", "1a", 0, 0, 0], ["Tl", "1g", 0, 0.5, 0.5], ["Pd", "1d", 0.5, 0, 0.5], ["Cl", "4v", 0.5, 0.2335, 0.2836]]}}, "notes_on_the_results": {"notes": ["Through its 8 Cl, Tl shares faces with 2 Tl, and edges with 4 Pd. Through its 4 Cl, Pd shares edges with 4 Tl. That count leaves out Cs.", "The formation energy is relative to bcc Cs, hcp Tl, fcc Pd (ferromagnetic in r²SCAN+rVV10, unlike the real metal; the moments lower that metal by about 10 meV per Pd atom) and Cl₂ molecules.", "No moments survive from a start with parallel spins.", "The band gap is indirect, from the zone-boundary point k = (0.5, 0.5, 0) to the zone-boundary point k = (0, 0.5, 0.5). The least direct gap lies at a point near k = (0.24, 0.5, 0.5). Here k is in the reciprocal axes of the conventional cell."], "on_the_method": {"known_error": "On compounds with a large volume per atom in our tests, it missed measured formation enthalpies by 0.06 eV per atom and volumes by 1.7% on average. Its competing phases and elements may have used any of our builds. Put on one zero, their energies agreed within 0.13 meV per atom in nine of ten, but about one magnetic run in fifty ended in another state."}}, "run_times": {"relaxation_and_ground_state": ["The learned potential PET-MAD, first guess at the structure, which DFT may not use (7 atoms): 10 s on 4 vCPUs (AMD EPYC).", "Our DFT code, r²SCAN+rVV10 single point, 2 runs (7 atoms): 9 s (24 k-points) and 12 s (54 k-points, spin-polarised) on 4 vCPUs (Intel Xeon).", "Our DFT code, r²SCAN+rVV10 relaxation (7 atoms, 54 k-points, 7 steps): 28 s on 4 vCPUs (Intel Xeon).", "Our DFT code, r²SCAN+rVV10 relaxation (7 atoms, 168 k-points, 2 steps): 8 s on 16 vCPUs (Intel Xeon).", "Our DFT code, r²SCAN+rVV10 single point with band energies, 3 runs (7 atoms, 54 k-points): from 8 s (bands at 7 k-points) to 22 s (bands at 70 k-points) on 4 vCPUs (Intel Xeon), summing to 44 s.", "Our DFT code, r²SCAN+rVV10+SOC single point with band energies (7 atoms, 24 k-points, bands at 14 k-points): 5 s on 16 vCPUs (AMD EPYC).", "Together these used 10 vCPU-minutes."]}}